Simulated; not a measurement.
{"formula": "CsNa2Cl3·2H2O", "space_group": "C2/c", "property": "spin–orbit splittings at the band edges", "method": {"name": "r²SCAN with spin–orbit coupling", "program": "dft", "known_error": "In our tests on 11 semiconductors with no atom heavier than tellurium, r²SCAN's split-off energies were typically 5% under the measured ones (in Carrier and Wei, arXiv:cond-mat/0403409), while its gaps are usually too narrow, and its spin splittings have had only one test against measurement (Sakano et al., arXiv:1205.3005)."}, "notes": ["The bands, and so the gap, were made self-consistent with spin–orbit coupling, with no atom moved.", "The crystal has an inversion, which with time reversal keeps every level twofold, so no band's spins are split.", "The remaining notes are on the crystal's structure and ground state.", "The gap in r²SCAN is typically 20 to 30% too narrow, by our tests."], "values": {"r²SCAN_gap_without_the_coupling_eV": 5.59, "r²SCAN_gap_with_the_coupling_eV": 5.58, "valence_top_at": "Γ", "conduction_bottom_at": "Γ", "valence_spin_splitting_meV": 0, "valence_spin_splitting_coefficient_α_eV_Å": 0, "conduction_spin_splitting_meV": 0, "conduction_spin_splitting_coefficient_α_eV_Å": 0}, "structure": {"cell": {"a": 17.054, "b": 5.806, "c": 10.627, "beta": 127.33}, "sites": [["Cs", "4c", 0.25, 0.25, 0], ["Na", "4a", 0, 0, 0], ["Na", "4e", 0, 0.335, 0.25], ["O", "8f", 0.1071, 0.2962, 0.1811], ["H", "8f", 0.1133, 0.4348, 0.1353], ["H", "8f", 0.1755, 0.251, 0.261], ["Cl", "4e", 0, 0.8199, 0.25], ["Cl", "8f", 0.1584, 0.2677, 0.5736]], "relaxed_in": "r²SCAN", "starting_structure": "a measured one from the Crystallography Open Database"}, "ground_state": {"method": "r²SCAN", "program": "dft", "energy_above_hull_meV_per_atom": 0, "magnetic_order": "none"}, "notes_on_the_results": {"notes": ["Without the coupling, neither edge is a threefold level that lies clear of the other bands, so no split-off energy is given."]}, "run_times": {"this_property": ["r²SCAN+SOC single point with band energies (24 atoms, 24 k-points, with a search for the band edges over many further k-points): 20 s on 16 vCPUs (AMD EPYC)."]}}